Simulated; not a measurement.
{"formula": "GaF3", "space_group": "Fd-3m", "property": "refractive index and optical absorption", "method": {"name": "r²SCAN by independent particles, moved to HSE06's gap, without excitons, local fields, phonons or spin–orbit coupling", "program": "dft", "known_error": "In our tests on 54 crystals with direct gaps over 1.2 eV, it missed the refractive index measured below the gap by 3% on average, while Abbe numbers were about a quarter too high, and absorption near the edge was often only half the measured."}, "notes": ["The onsets rest on HSE06's gap, which is too narrow in such halides, and leave out excitons, which lower a real edge and so take back part of that error. In our tests on five, that gap lay from 1.5 eV under the measured edge of absorption to 0.3 above it.", "The remaining notes are on the crystal's structure and ground state.", "The gap of a halide in r²SCAN is typically 25 to 35% too narrow, by our tests."], "values": {"refractive_index_at_long_wavelengths": 1.35, "electronic_permittivity": 1.81, "refractive_index_at_589_nm": 1.35, "abbe_number": 98, "onset_of_direct_absorption_at_1_per_μm_eV": 8.38, "onset_above_band_gap_eV": 0.45, "onset_of_direct_absorption_at_10_per_μm_eV": 8.75, "direct_absorption_at_589_nm_per_μm": 0, "efficiency_of_an_ideal_solar_cell_0.5_μm_thick_by_direct_absorption_percent": 0.0}, "measured": ["Measured on GaF3 (R-3c): refractive index 1.457 (at 589 nm)."], "structure": {"origin_choice": 2, "cell": {"a": 10.056}, "sites": [["Ga", "16c", 0, 0, 0], ["F", "48f", 0.3135, 0.125, 0.125]], "relaxed_in": "r²SCAN", "starting_structure": "a calculated one from the Open Quantum Materials Database"}, "ground_state": {"method": "r²SCAN", "program": "dft", "energy_above_hull_meV_per_atom": 17, "magnetic_order": "none"}, "notes_on_the_results": {"notes": ["Every transition is moved up by 1.47 eV, which makes the least direct gap 8.09 eV, as in HSE06. The band gap in HSE06 is 7.93 eV, and without phonons nothing is absorbed between the two.", "The transition across r²SCAN's least direct gap, at Γ, is forbidden or nearly so: its Kane energy 2|p|²/m is under 0.01 eV. The first transition at that point whose mean Kane energy is 1 eV or more lies 0.39 eV higher.", "Up to 15 eV, the mean ε₂, smoothed by 0.1 eV, has peaks of 0.75 at 9.8 eV and 1.3 at 12.2 eV.", "The remaining notes are on the crystal's structure and ground state.", "The crystal lies 17 meV per atom above another structure of this formula, a measured one (COD 8100893) in space group R-3c."]}, "run_times": {"this_property": ["HSE06 single point with band energies, 2 runs (16 atoms, 3×3×3 k-mesh): 11 s (bands at 1 k-point) and 14 s (bands at 3 k-points) on 16 vCPUs (AMD EPYC).", "r²SCAN single point with independent-particle optics (16 atoms, 4×4×4 k-mesh, 129 bands, k·p interpolation between the k-points): 32 s on 4 vCPUs (AMD EPYC).", "r²SCAN single point with independent-particle optics (16 atoms, 4×4×4 k-mesh, 1 k-point for the optics, 39 empty bands): 9 s on 4 vCPUs (AMD EPYC).", "Together these used 9.4 vCPU-minutes."]}}